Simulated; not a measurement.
{"formula": "La5Ge2Bi", "space_group": "I4/mcm", "property": "relaxed structure and formation energy", "method": {"name": "r²SCAN", "program": "dft", "known_error": "On alloys and other crystals with few anions or none in our tests, it missed measured formation enthalpies by 0.05 eV per atom and volumes by 1.5% on average. Its competing phases and elements may have used any of our builds. Put on one zero, their energies agreed within 0.13 meV per atom in nine of ten, but about one magnetic run in fifty ended in another state."}, "notes": ["A learned potential took the relaxation's first steps, and DFT finished it. No distortion of lower symmetry was looked for, except any that an order of spins or orbitals brings, so the crystal may be unstable against one.", "The values with spin–orbit coupling rest on a further run, with no atom moved and the spins started along c. All the others leave it out.", "The hull is built from a list of measured and predicted phases of these elements, in the same method. Most of those were relaxed by a learned potential and then loosely by DFT, which in a few left the potential's cell as it was.", "Without spin–orbit coupling, which lowers free atoms of Tl, Pb, Bi and Po, the cohesive energy is too high.", "The states at the Fermi level are averaged over about 0.1 eV.", "A label such as La1 counts that element's sites, in the structure's order.", "The formation energy is relative to double hcp La, diamond Ge and rhombohedral Bi.", "Our list of phases has no other structure of this formula, so none was compared.", "r²SCAN can give a metal moments that are too large, or that the real one lacks, and can choose the wrong order."], "structure": {"cell": {"a": 8.388, "c": 14.485}, "sites": [["La", "4c", 0, 0, 0], ["La", "16l", 0.1545, 0.6545, 0.1393], ["Ge", "8h", 0.3491, 0.8491, 0], ["Bi", "4a", 0, 0, 0.25]], "relaxed_in": "r²SCAN", "before_relaxation": {"source": "a calculated one from the Alexandria database", "space_group": "I4/mcm", "cell": {"a": 8.364, "c": 14.362}, "sites": [["La", "4c", 0, 0, 0], ["La", "16l", 0.1533, 0.6533, 0.1386], ["Ge", "8h", 0.351, 0.851, 0], ["Bi", "4a", 0, 0, 0.25]]}}, "values": {"formation_energy_eV_per_atom": -0.905, "energy_above_hull_meV_per_atom": 17, "cohesive_energy_eV_per_atom": 4.62, "band_gap_eV": 0.0, "states_at_fermi_level_per_eV_per_atom": 0.77, "unenhanced_sommerfeld_coefficient_mJ_per_K2_per_mol_of_atoms": 1.82, "density_g_per_cm3": 6.83, "volume_Å3_per_atom": 31.85, "magnetic_order": "ferromagnetic", "kind_of_order_is_decided_in_this_method": true, "net_moment_μB_per_formula_unit": 3.69, "formation_energy_with_spin_orbit_eV_per_atom": -0.898, "band_gap_with_spin_orbit_eV": 0.0, "states_at_fermi_level_with_spin_orbit_per_eV_per_atom": 0.77, "dimensions_of_bonding": 3, "is_polar": false, "nearest_neighbours_Å": {"La–Ge": 3.07, "La–Bi": 3.56}, "neighbours": {"La1": "4 Ge at 3.19 Å, 2 Bi at 3.62 Å and 8 La at 3.76 Å", "La2": "3 Ge (1 at 3.07 and 2 at 3.26 Å), 2 Bi at 3.56 Å and 7 La at 3.66 to 4.12 Å", "Ge": "8 La (2 at 3.07, 2 at 3.19 and 4 at 3.26 Å)", "Bi": "10 La (8 at 3.56 and 2 at 3.62 Å)"}, "shortest_distances_of_other_pairs_Å": {"Ge–Ge": 3.58}, "lowest_mixture_of_other_formulas": [{"formula": "La5GeBi2", "space_group": "Pnma", "share_of_atoms": 0.5, "formation_energy_eV_per_atom": -0.986, "structure_is_by_analogy": true}, {"formula": "La4Ge3", "space_group": "I-43d", "share_of_atoms": 0.292, "formation_energy_eV_per_atom": -0.974, "structure_is_by_analogy": true}, {"formula": "La7Ge3", "space_group": "P6_3mc", "share_of_atoms": 0.208, "formation_energy_eV_per_atom": -0.696, "structure_is_from": "Alexandria"}], "energy_above_that_mixture_meV_per_atom": 17}, "notes_on_the_results": {"notes": ["The relaxed crystal is itself among the listed phases, one from Alexandria."]}, "run_times": {"relaxation_and_ground_state": ["The learned potential PET-MAD, first guess at the structure, which DFT may not use (16 atoms): 15 s on 4 vCPUs (AMD EPYC).", "r²SCAN single point, 5 runs (16 atoms): from 16 s (75 k-points, light settings) to 38 s (75 k-points, spin-polarised, light settings) on 4 vCPUs (AMD EPYC), summing to 2.4 min.", "r²SCAN single point, 14 runs (spin-polarised): from 24 s (32 atoms, 36 k-points, light settings) to 87 s (16 atoms, 75 k-points, light settings) on 16 vCPUs (AMD EPYC), summing to 11 min.", "r²SCAN relaxation, 2 runs (75 k-points, spin-polarised, 5 steps): 27 s (16 atoms) and 82 s (32 atoms) on 16 vCPUs (AMD EPYC).", "r²SCAN single point with band energies, 6 runs (16 atoms, 200 k-points, spin-polarised): from 19 s (bands at 6 k-points) to 55 s (bands at 61 k-points) on 16 vCPUs (AMD EPYC), summing to 3.5 min.", "r²SCAN single point with density of states (16 atoms, 75 k-points, 600-point k-mesh for the density of states, spin-polarised): 35 s on 16 vCPUs (AMD EPYC).", "r²SCAN+SOC single point with density of states (16 atoms, 75 k-points, 600-point k-mesh for the density of states): 2.3 min on 16 vCPUs (AMD EPYC).", "Together these used 5.2 vCPU-hours."]}}